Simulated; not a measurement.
{"formula": "Ag2Mo2O7", "space_group": "P-1", "property": "band gap", "method": {"name": "HSE06, without phonons or spin–orbit coupling, but for the values that name the coupling", "program": "dft", "known_error": "In our tests on 25 oxides of early transition metals to which it gave 2 to 4 eV, HSE06 missed the measured gap, mostly an edge of absorption, by 0.4 eV on average, and was usually too wide."}, "notes": ["HSE06's band edges were sought on its k-mesh, at points where the ground state's bands lie at or near their edges, and where its own levels pointed to a narrower gap. So a place that symmetry doesn't fix is usually taken from those bands, and is only rough.", "Coordinates of k are in the reciprocal axes of the conventional cell.", "The remaining notes are on the crystal's structure and ground state.", "A crystal with this formula and space group has been made, but this one began from another, predicted structure, and needn't have the same arrangement of atoms."], "caution": "The crystal's structure or ground state is in some doubt; see the notes after the results.", "values": {"band_gap_eV": 2.77, "gap_type": "indirect", "valence_top_at": "near k = (0.46, −0.29, 0.17)", "conduction_bottom_at": "near k = (0.41, 0.5, −0.25)", "least_direct_gap_eV": 2.83, "least_direct_gap_at": "near k = (0.4, 0.32, 0.22)", "band_gap_with_spin_orbit_eV": 2.74}, "measured": ["Measured: band gap 2.63 eV (diffuse reflectance).", "Measured: smallest direct gap 2.71 eV (diffuse reflectance)."], "structure": {"cell": {"a": 6.016, "b": 7.688, "c": 7.332, "alpha": 117.72, "beta": 94.44, "gamma": 93.9}, "sites": [["Ag", "2i", 0.093, 0.1997, 0.1991], ["Ag", "2i", 0.3735, 0.9943, 0.7866], ["Mo", "2i", 0.1076, 0.731, 0.2362], ["Mo", "2i", 0.3607, 0.5126, 0.7965], ["O", "2i", 0.0642, 0.5806, 0.8801], ["O", "2i", 0.1913, 0.2478, 0.7846], ["O", "2i", 0.2166, 0.95, 0.2385], ["O", "2i", 0.1646, 0.771, 0.4887], ["O", "2i", 0.312, 0.4059, 0.5332], ["O", "2i", 0.38, 0.5897, 0.1437], ["O", "2i", 0.4838, 0.7551, 0.8736]], "relaxed_in": "r²SCAN", "starting_structure": "a calculated one from the Alexandria database"}, "ground_state": {"method": "r²SCAN", "program": "dft", "energy_above_hull_meV_per_atom": 0, "band_gap_eV": 1.74, "magnetic_order": "none"}, "notes_on_the_results": {"notes": ["At their nearest, the two edges' k-points lie 0.21 Å⁻¹ apart.", "The gap with spin–orbit coupling is HSE06's, less the 0.03 eV that the coupling takes from the gap in r²SCAN on this structure.", "The remaining notes are on the crystal's structure and ground state.", "The crystal's relaxation moved far from the starting structure."]}, "run_times": {"this_property": ["HSE06 single point with band energies (22 atoms, 36 k-points, bands at 11 k-points): 38 s on 16 vCPUs (AMD EPYC).", "r²SCAN+SOC single point with band energies (22 atoms, 36 k-points, with a search for the band edges over many further k-points): 25 s on 16 vCPUs (AMD EPYC).", "Together these used 17 vCPU-minutes.", "Of these, the runs added for a study of the band edges with spin–orbit coupling (methods run: r²SCAN+SOC) used 6.7 vCPU-minutes.", "A calculation may also rest on runs that weren't added for it."]}}